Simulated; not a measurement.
{"formula": "CrRu4Al3", "space_group": "P4/mmm", "property": "electric field gradients and quadrupole couplings", "method": {"name": "r²SCAN", "program": "dft", "known_error": "In our tests on 74 crystals, none a known magnet or with a U, 83 quadrupole couplings lay typically 10% from the measured ones, but small ones can be far off, and in four salts with nearly degenerate d orbitals Fe's Mössbauer splittings were mostly 1.6 to 3 times too large."}, "notes": ["The gradients are for atoms at rest. Vzz is the tensor's principal value of largest size. A coupling is the size of eQVzz/h, for the isotope's tabulated quadrupole moment Q (Stone, IAEA, INDC(NDS)-0833, 2021). A site's number counts its element's sites in the structure's order.", "The gradients are those of the magnetic state, whose order, uneven filling of the orbitals or slight distortion can give a site a gradient or an asymmetry that the structure's symmetry forbids. Where it makes a site's atoms differ, the largest is given. An NQR line leaves out the hyperfine field of that order, which would split it.", "The remaining notes are on the crystal's structure and ground state.", "r²SCAN puts the magnetic metals Cr, Fe and Co too low in energy beside many of their compounds, so one that has been made can seem unstable, most of all where that element is among its competing phases.", "r²SCAN can give a metal moments that are too large, or that the real one lacks, and can choose the wrong order."], "caution": "Some of these results are doubtful; see the notes after them.", "values": {"sites": {"Cr": {"Vzz_1e21_V_per_m2": -2.51, "asymmetry": 0.0, "isotope": "53Cr", "quadrupole_coupling_size_MHz": 9.11, "highest_NQR_line_MHz": 4.56}, "Ru1": {"Vzz_1e21_V_per_m2": -0.43, "asymmetry": 0.0, "isotope": "101Ru", "quadrupole_coupling_size_MHz": 4.81, "highest_NQR_line_MHz": 1.44}, "Ru2": {"Vzz_1e21_V_per_m2": null}, "Al1": {"Vzz_1e21_V_per_m2": 0.0}, "Al2": {"Vzz_1e21_V_per_m2": -0.18, "asymmetry": 0.0, "Vzz_axis": "along c", "isotope": "27Al", "quadrupole_coupling_size_MHz": 0.642, "highest_NQR_line_MHz": 0.193}}}, "structure": {"cell": {"a": 2.965, "c": 12.006}, "sites": [["Cr", "1a", 0, 0, 0], ["Ru", "2h", 0.5, 0.5, 0.1232], ["Ru", "2h", 0.5, 0.5, 0.3742], ["Al", "1b", 0, 0, 0.5], ["Al", "2g", 0, 0, 0.2528]], "relaxed_in": "r²SCAN", "starting_structure": "a calculated one from the Alexandria database"}, "ground_state": {"method": "r²SCAN", "program": "dft", "energy_above_hull_meV_per_atom": 14, "magnetic_order": "antiferromagnetic", "kind_of_order_is_decided_in_this_method": false}, "notes_on_the_results": {"notes": ["In 10²¹ V/m², Vzz comes out as −0.01 (asymmetry 0.00) at Ru2. That isn't given as a value, since it changes much with the k-points.", "By Löwdin's projections, Al2's p orbital along the axis of Vzz holds 0.76 electrons, and the two across it 0.72 each on average. These counts move charge from anions to cations, so they compare only between sites with like neighbours, and to about 0.03 electron. In our tests an imbalance of under 0.2 electron followed the gradient poorly.", "At Al1, Vzz is under 0.005 in size, and is counted as zero.", "At Cr and Ru1, a coarser mesh of k-points may change the gradient by up to a quarter, or by 0.04 × 10²¹ V/m² where it is small.", "The remaining notes are on the crystal's structure and ground state.", "The magnetic order is undecided, since the lowest states are too close to rank with confidence."]}, "run_times": {"this_property": ["r²SCAN single point with electric field gradients, 2 runs (16 atoms, spin-polarised): 44 s (400 k-points) and 51 s (900 k-points) on 16 vCPUs (AMD EPYC).", "r²SCAN single point (16 atoms, 512 k-points, spin-polarised): 60 s on 16 vCPUs (AMD EPYC).", "Together these used 41 vCPU-minutes."]}}